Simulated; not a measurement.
{"title": "Later ligand exchange, on hydroxylated α-Al₂O₃(0001), with 15.3 bridging OH per nm²: first AlMe₃ monomer binds at O–H and loses Me as CH₄; and in this step the grafted group loses Me as CH₄ to another O–H", "sort": "later ligand exchange", "process": "Steps of this sort occur in a precursor's half-cycle of atomic layer deposition. These molecules and this surface are one of many combinations that were calculated for comparison, and need not be a working process.", "equation": "O–H* + O–AlMe₂* → (O)₂AlMe* + CH₄", "notation": "A star marks what is bound to the surface. The atoms before a grafted atom count the surface's hydrogens that its ligands have taken, and it may be bonded to more. Me is methyl.", "surface": "hydroxylated α-Al₂O₃(0001), with 15.3 bridging OH per nm², carrying the product of O–H* + AlMe₃ → O–AlMe₂* + CH₄. Its Al atom is bonded to one O and one OH of the face's own", "molecules": ["AlMe₃, trimethylaluminium (TMA)", "CH₄, methane"], "series": [{"series": "on several surfaces: first AlMe₃ monomer binds at X–H and loses Me as CH₄; and in this step the grafted group loses Me as CH₄ to another X–H", "what_changes": "the surface", "here": "hydroxylated α-Al₂O₃(0001), with 15.3 bridging OH per nm²"}, {"series": "on hydroxylated α-Al₂O₃(0001), with 15.3 bridging OH per nm²: first MMe₃ binds at O–H and loses Me as CH₄; and in this step the grafted group loses Me as CH₄ to another O–H", "what_changes": "the central atom M", "here": "Al"}, {"series": "on hydroxylated α-Al₂O₃(0001), with 15.3 bridging OH per nm²: first AlL₃ binds at O–H and loses L as HL; and in this step the grafted group loses L as HL to another O–H", "what_changes": "the ligand L", "here": "Me"}, {"series": "on hydroxylated α-Al₂O₃(0001), with 15.3 bridging OH per nm²: first a precursor of Al binds at O–H and loses Me as CH₄; and in this step the grafted group loses Me as CH₄ to another O–H", "what_changes": "the rest of the precursor", "here": "AlMe₃ monomer"}, {"series": "on hydroxylated α-Al₂O₃(0001), with 15.3 bridging OH per nm²: AlMe₃ monomer loses one Me after another, the first as it arrives from the gas", "what_changes": "the number of ligands already lost", "here": 1}], "method": {"slab": "The slab was cut from the bulk crystal, with 4 Al–O₃–Al layers, of which the lowest is held. Each outer Al was replaced by three H. Its back is bare and relaxed. The cell has r²SCAN+rVV10's own lattice constants. For this record DFT relaxed all but the 35 held atoms of the slab's 162 (Al₅₀C₂H₂₆O₈₄), in a periodic cell of 12.58 by 12.58 Å at 120° (1.37 nm²) that is 22.5 Å high.", "dft": "Plane-wave PAW DFT in our DFT code, with a cutoff of 540 eV (around which the plane waves fade out), the Γ point alone, Gaussian smearing of 0.01 eV and a dipole correction. Each gas is one molecule in a box, at the same cutoff. Structures were converged on r²SCAN+rVV10's own forces, to 0.03 eV/Å unless a doubt says otherwise, by our optimiser, in which a learned potential only chooses the next point. Each energy is then a single point with a search for lower electronic states, magnetic ones included. The values in HSE06-D3(BJ), rev-vdW-DF2, RPBE and ωB97M-V are such single points on r²SCAN+rVV10's structures, and not those methods' own minima or saddles. RPBE has no dispersion term, so can put a state that dispersion binds, as it does a large adsorbed molecule, far too high.", "search": "Paths were searched with the potential PET-MAD (PET-MAD-S 1.6, learned from r²SCAN without spin), with D3(BJ) added. From 18 choices of reacting atoms it relaxed 206 poses with the bonds half made, tried to climb from 32 of them to saddles, and drove the bonds from 20 other starts, and found 48 paths, repeats included. The choices were of these sorts: at an OH bonded to two Al, with that group's own hydrogen; at an OH bonded to two Al, with the proton of a neighbour, an OH bonded to two Al. A second learned potential made 179 further searches for saddles. 7 of the lowest paths were then tried in DFT. The record gives one that runs downhill from the gas if there is one, and otherwise the lowest, preferring those without side reactions. Each saddle has a negative curvature in DFT, and was followed down on both sides. A lower path, or another reaction altogether, may exist.", "zero_point_terms": "They are harmonic, from the vibrations of 16 atoms at and around the reacting bonds, with all the others held. Each is for r²SCAN+rVV10's own states, and needn't suit a method whose value is between others.", "warnings": "The optimiser's points go through the program's interface for dynamics, which can warn of a trajectory's energy whenever the search jumps to an unrelated structure. A real change of electronic state at a given structure shows against its single point, and is then listed as a doubt."}, "known_errors": ["This sort of step missed our check against measurements. Against 4 measured apparent activation energies, of silanes with silica's OH and of water with Al–CH₃, with zero-point terms added, r²SCAN+rVV10 was off by 0.27 eV on average (31% of their mean size), and too low in 2. On the same structures the error was 0.26 eV (30%) in HSE06-D3(BJ), 0.28 eV (33%) in rev-vdW-DF2, 0.48 eV (56%) in RPBE. Of 5 differences over 0.3 eV between those cases, r²SCAN+rVV10 had the right sign in 3, and was off by 0.45 eV (55%) on average. One reference was measured in supercritical CO₂, and one is our slope through two measured rates. No barrier of a metal precursor, or on a nitride, was checked. As a rough test of energies, one molecule's ligand exchanges in r²SCAN+rVV10 released this share of a whole cycle's measured heat, which includes the film's condensation: 72% for Al₂O₃.", "In 97 random steps of this kind, searched with one potential, a second search with twice the tries found a path more than 0.1 eV lower, or one with no barrier, in 16, where barriers averaged 0.9 eV. Three slower ones hadn't ended, and neither search can find a mechanism that wasn't among its routes.", "On our structures, mostly of non-metals, VASP's single points repeated 133 of r²SCAN+rVV10's barriers to 0.008 eV on average (1% of their mean size), and 159 reaction energies to 0.012 eV (1%). A finer k-mesh moved such values by under 0.01 eV on average (under 1%), and by 0.17 eV at most.", "Energies are electronic ones, extrapolated to no smearing, with no zero-point, thermal or entropy terms and no spin–orbit coupling. They hold for this slab and coverage, and the slab's size wasn't varied for this case."], "reacting_bonds": {"site_and_mechanism": "at an OH bonded to two Al, with that group's own hydrogen", "bonds_to_form": ["H140–C155", "Al154–O121"], "bonds_to_break": ["O121–H140", "Al154–C155"]}, "outcome": "One saddle was found on the path.", "values": [{"quantity": "barrier", "definition": "The energy of the saddle less that of the surface before the step.", "eV": {"r²SCAN+rVV10": 0.75, "HSE06-D3(BJ)": 0.8, "rev-vdW-DF2": 0.73, "RPBE": 0.77, "ωB97M-V": 0.88}, "agreement": "The slab's 4 methods with dispersion span 0.15 eV, or 20% of r²SCAN+rVV10's value.", "zero_point_term_to_add_eV": {"r²SCAN+rVV10": -0.13}}, {"quantity": "reverse barrier", "definition": "The energy of the saddle less that of the path's end.", "eV": {"r²SCAN+rVV10": 1.94, "HSE06-D3(BJ)": 1.98, "rev-vdW-DF2": 1.97, "RPBE": 2.26, "ωB97M-V": 2.08}, "agreement": "The slab's 4 methods with dispersion span 0.14 eV, or 7% of r²SCAN+rVV10's value.", "zero_point_term_to_add_eV": {"r²SCAN+rVV10": -0.12}}, {"quantity": "reaction energy", "definition": "The energy of the products apart less that of the surface before the step. It's negative where the step releases energy. The surface after was relaxed from this path's end, and may not be in its lowest form.", "eV": {"r²SCAN+rVV10": -1.01, "HSE06-D3(BJ)": -0.98, "rev-vdW-DF2": -1.07, "RPBE": -1.55, "ωB97M-V": -1.01}, "agreement": "The slab's 4 methods with dispersion agree on the sign, and span 0.09 eV, or 9% of r²SCAN+rVV10's value. RPBE, without dispersion, has the same sign as r²SCAN+rVV10.", "zero_point_term_to_add_eV": {"r²SCAN+rVV10": -0.06}}, {"quantity": "reaction energy to the lowest product found", "definition": "The same equation's energy, to the lowest product of a separate search over sites and conformers, which a learned potential proposed and DFT relaxed. No path to that product was calculated. This case's series take this value. Its route or site, before it relaxed: with the Al set on three O of the face's, in a search over the places beside its anchor. In it O128 is bonded to H150, Al109 and Al100; O133 is bonded to Al154, Al107 and Al105; Al154 is bonded to O114, O133, O122 and C155.", "eV": {"r²SCAN+rVV10": -1.61, "HSE06-D3(BJ)": -1.55, "rev-vdW-DF2": -1.57, "RPBE": -1.92, "ωB97M-V": -1.61}, "agreement": "The slab's 4 methods with dispersion agree on the sign, and span 0.06 eV, or 4% of r²SCAN+rVV10's value. RPBE, without dispersion, has the same sign as r²SCAN+rVV10."}, {"quantity": "reaction energy before anything leaves", "definition": "The energy of the path's end less that of the surface before the step.", "eV": {"r²SCAN+rVV10": -1.19, "HSE06-D3(BJ)": -1.18, "rev-vdW-DF2": -1.23, "RPBE": -1.49, "ωB97M-V": -1.2}, "agreement": "The slab's 4 methods with dispersion agree on the sign, and span 0.05 eV, or 4% of r²SCAN+rVV10's value. RPBE, without dispersion, has the same sign as r²SCAN+rVV10.", "zero_point_term_to_add_eV": {"r²SCAN+rVV10": -0.01}}, {"quantity": "desorption energy of what leaves", "definition": "The energy of the products apart less that of the path's end. It includes the surface's relaxation afterwards, and no barrier to it was searched for.", "eV": {"r²SCAN+rVV10": 0.18, "HSE06-D3(BJ)": 0.21, "rev-vdW-DF2": 0.16, "RPBE": -0.06, "ωB97M-V": 0.19}, "agreement": "The slab's 4 methods with dispersion agree on the sign, and span 0.05 eV, or 28% of r²SCAN+rVV10's value. RPBE, without dispersion, has the opposite sign to r²SCAN+rVV10.", "zero_point_term_to_add_eV": {"r²SCAN+rVV10": -0.05}}], "rate_constants": {"about": "log₁₀ of rates in s⁻¹ over one saddle at one site, by harmonic transition-state theory. Each takes its method's energies, and r²SCAN+rVV10's quantum vibrations of the atoms that the zero-point terms cover, with those under 50 cm⁻¹ raised to that. The spread is that of the methods with dispersion. It isn't the whole error, since tunnelling, other paths, anharmonic motion and the other atoms' entropy are left out. None is given where a barrier is too low for the theory, or from a molecule that the method binds by under 3kT. They haven't been checked against measurements, and aren't rates of growth or etching.", "tables": [{"of": "From the surface before the step over the saddle.", "rates": [{"celsius": 100, "log10_per_second": {"r²SCAN+rVV10": 4.5, "HSE06-D3(BJ)": 3.8, "rev-vdW-DF2": 4.7, "RPBE": 4.2, "ωB97M-V": 2.7}, "spread_in_decades": 2.0}, {"celsius": 200, "log10_per_second": {"r²SCAN+rVV10": 6.3, "HSE06-D3(BJ)": 5.8, "rev-vdW-DF2": 6.5, "RPBE": 6.1, "ωB97M-V": 4.9}, "spread_in_decades": 1.6}, {"celsius": 300, "log10_per_second": {"r²SCAN+rVV10": 7.5, "HSE06-D3(BJ)": 7.0, "rev-vdW-DF2": 7.6, "RPBE": 7.3, "ωB97M-V": 6.3}, "spread_in_decades": 1.3}, {"celsius": 400, "log10_per_second": {"r²SCAN+rVV10": 8.3, "HSE06-D3(BJ)": 8.0, "rev-vdW-DF2": 8.5, "RPBE": 8.2, "ωB97M-V": 7.3}, "spread_in_decades": 1.2}]}, {"of": "Backwards from the path's end over the saddle. The molecule can desorb instead, so this doesn't rank gases by how readily they react.", "rates": [{"celsius": 100, "log10_per_second": {"r²SCAN+rVV10": -13.2, "HSE06-D3(BJ)": -13.8, "rev-vdW-DF2": -13.6, "RPBE": null, "ωB97M-V": -15.1}, "spread_in_decades": 1.9}, {"celsius": 200, "log10_per_second": {"r²SCAN+rVV10": -8.1, "HSE06-D3(BJ)": -8.5, "rev-vdW-DF2": null, "RPBE": null, "ωB97M-V": -9.5}}, {"celsius": 300, "log10_per_second": {"r²SCAN+rVV10": null, "HSE06-D3(BJ)": -5.1, "rev-vdW-DF2": null, "RPBE": null, "ωB97M-V": null}}]}]}, "states": {"about": "All of these are r²SCAN+rVV10's, unless a key names another method. An atom's number is its place in the cell, and a bonded neighbour is any atom within about 1.3 times the sum of the covalent radii, which at a saddle can be a mere contact. Energies count from the surface before the step, with any arriving gas far away. An imaginary wavenumber is from DFT's curvature along a direction that the optimiser's model gave, so its size is a lower limit. Stiff vibrations are the harmonic ones above 1300 cm⁻¹, of the atoms around the reacting bonds alone. A slab's gap and edges are those of the whole thin slab at its k-points, surface states and underside included, so they aren't the material's own. Where a molecule has no bound empty level, its LUMO is a state of its box. The dipole is the whole cell's, and is positive where its positive end is on top.", "in_order": [{"state": "the surface before the step", "is": "a minimum", "energy_eV": 0.0, "lengths_Å": {"H140–C155": 4.21, "Al154–O121": 2.85, "O121–H140": 0.97, "Al154–C155": 1.99}, "bonded_neighbours_Å": {"O121": "H140 0.97, Al107 1.82, Al100 1.91", "H140": "O121 0.97", "Al154": "O114 1.78, O128 1.89, C155 1.99, C159 2.01", "C155": "H158 1.09, H157 1.10, H156 1.10, Al154 1.99"}, "bader_charges_e": {"O121": -1.48, "H140": 0.59, "Al154": 2.47, "C155": -0.7}, "gap_eV": {"r²SCAN+rVV10": 5.01, "HSE06-D3(BJ)": 5.56}, "band_edges_from_the_vacuum_eV": {"r²SCAN+rVV10": {"highest_filled": -5.92, "lowest_empty": -0.91}, "HSE06-D3(BJ)": {"highest_filled": -6.51, "lowest_empty": -0.95}}, "dipole_e_Å": 0.41}, {"state": "the path's start", "is": "a minimum", "energy_eV": 0.01, "lengths_Å": {"H140–C155": 1.99, "Al154–O121": 2.84, "O121–H140": 0.97, "Al154–C155": 2.0}}, {"state": "the saddle", "is": "a saddle", "energy_eV": 0.75, "lengths_Å": {"H140–C155": 1.45, "Al154–O121": 2.04, "O121–H140": 1.17, "Al154–C155": 2.21}, "angles_deg": {"O121–H140–C155": 164, "Al154–C155–H140": 56, "H140–O121–Al154": 64, "C155–Al154–O121": 75}, "imaginary_wavenumber_per_cm": 995, "bonded_neighbours_Å": {"O121": "H140 1.17, Al107 1.83, Al100 1.95, Al154 2.04", "H140": "O121 1.17, Al154 1.85", "Al154": "O114 1.77, O128 1.88, O121 2.04, H140 1.85, C159 1.98, C155 2.21", "C155": "H158 1.09, H156 1.10, H157 1.10, Al154 2.21"}, "bader_charges_e": {"O121": -1.58, "H140": 0.48, "Al154": 2.51, "C155": -0.58}, "gap_eV": {"r²SCAN+rVV10": 4.7, "HSE06-D3(BJ)": 5.24}, "dipole_e_Å": 0.41}, {"state": "the path's end", "is": "a minimum", "energy_eV": -1.19, "lengths_Å": {"H140–C155": 1.09, "Al154–O121": 1.75, "O121–H140": 3.74, "Al154–C155": 4.79}, "bonded_neighbours_Å": {"O121": "Al154 1.75, Al107 1.80, Al100 1.97", "H140": "C155 1.09", "Al154": "O114 1.75, O121 1.75, O128 1.87, C159 1.94", "C155": "H158 1.09, H140 1.09, H157 1.09, H156 1.09"}, "bader_charges_e": {"O121": -1.71, "H140": 0.03, "Al154": 2.51, "C155": -0.02}, "gap_eV": {"r²SCAN+rVV10": 5.07, "HSE06-D3(BJ)": 5.77}, "dipole_e_Å": 0.58}, {"state": "the surface after the step", "is": "a minimum", "lengths_Å": {"Al154–O121": 1.75}, "stiff_vibrations_per_cm": [1448, 1453, 3010, 3082, 3083, 3475], "bonded_neighbours_Å": {"O121": "Al154 1.75, Al107 1.80, Al100 1.97", "Al154": "O114 1.75, O121 1.75, O128 1.87, C159 1.94"}, "bader_charges_e": {"O121": -1.71, "Al154": 2.51}, "gap_eV": {"r²SCAN+rVV10": 5.08, "HSE06-D3(BJ)": 5.8}, "band_edges_from_the_vacuum_eV": {"r²SCAN+rVV10": {"highest_filled": -5.86, "lowest_empty": -0.78}, "HSE06-D3(BJ)": {"highest_filled": -6.65, "lowest_empty": -0.85}}, "dipole_e_Å": 0.56}, {"state": "the leaving gas", "is": "a molecule of CH₄", "lengths_Å": {"H140–C155": 1.09}, "bonded_neighbours_Å": {"H140": "C155 1.09", "C155": "H156 1.09, H158 1.09, H140 1.09, H157 1.09"}, "bader_charges_e": {"H140": -0.01, "C155": 0.02}, "homo_lumo_gap_eV": {"r²SCAN+rVV10": 9.74, "HSE06-D3(BJ)": 10.18}}]}, "structures": {"about": "Positions in Å of the reacting groups and the atoms that hold them, with the vacuum along +z. The slab is periodic in its plane, so two bonded atoms may be printed a cell apart. The minima and saddles are r²SCAN+rVV10's.", "the path's start": "Al100 1.73 5.23 11.32; Al107 -0.93 4.67 11.71; O114 1.67 6.54 12.68; O121 0.64 4.19 12.49; O128 3.35 4.63 12.84; H140 0.73 4.34 13.44; Al154 2.43 5.73 14.06; C155 1.31 4.64 15.31; H156 2.04 4.29 16.05; H157 0.71 3.76 15.07; H158 0.65 5.32 15.86; C159 3.60 6.78 15.28", "the saddle": "Al100 1.74 5.24 11.24; Al107 -0.89 4.68 11.75; O114 1.60 6.57 12.57; O121 0.69 4.32 12.60; O128 3.26 4.62 12.78; H140 0.87 3.86 13.67; Al154 1.91 5.38 13.85; C155 1.23 3.66 15.06; H156 2.23 3.47 15.46; H157 0.76 2.68 14.92; H158 0.66 4.17 15.84; C159 2.68 6.37 15.38", "the path's end": "Al100 1.71 5.23 11.19; Al107 -0.87 4.67 11.76; O114 1.63 6.56 12.61; O121 0.69 4.28 12.58; O128 3.25 4.58 12.85; H140 0.77 1.34 14.89; Al154 1.69 5.18 13.68; C155 1.25 0.88 15.76; H156 2.33 0.87 15.64; H157 0.90 -0.14 15.87; H158 1.00 1.45 16.65; C159 1.65 5.15 15.63"}, "run_times": ["search for the lowest product with the learned potential PET-MAD and D3(BJ), 2 runs (162 to 167 atoms): 221 to 655 s each on 16 vCPUs (AMD EPYC, Intel Xeon).", "first guesses at the step's saddles with the learned potential PET-MAD and D3(BJ), 2 runs (162 to 167 atoms): 565 to 844 s each on 16 vCPUs (AMD EPYC).", "relaxations with a learned potential, and not DFT, 2 runs (157 to 162 atoms): 13 to 44 s each on one shared H100.", "checks of the proposed structures with the learned potential PET-MAD and D3(BJ), 3 runs (162 to 167 atoms): 36 to 158 s each on 8 vCPUs (AMD EPYC).", "r²SCAN+rVV10 relaxation in our DFT code, with the learned potential PET-MAD choosing the steps, 15 runs (154 to 162 atoms): 33 to 210 s each on 16 vCPUs (AMD EPYC, Intel Xeon).", "r²SCAN+rVV10 single point in our DFT code, with a search for lower electronic states, 20 runs (154 to 162 atoms): 41 to 440 s each on 16 vCPUs (AMD EPYC, Intel Xeon).", "r²SCAN+rVV10 relaxation of a molecule in our DFT code, with the learned potential PET-MAD choosing the steps, 3 runs (5 to 13 atoms): 16 to 27 s each on 8 vCPUs (AMD EPYC).", "r²SCAN+rVV10 single point of a molecule in our DFT code, with a search for lower electronic states, 3 runs (5 to 13 atoms): 16 to 34 s each on 8 vCPUs (AMD EPYC).", "relaxations with the learned potential PET-MAD and D3(BJ), 2 runs (157 to 162 atoms): 101 to 419 s each on 16 vCPUs (AMD EPYC, Intel Xeon).", "search for the step's paths with the learned potential PET-MAD and D3(BJ) (162 atoms): 3,773 s on 16 vCPUs (AMD EPYC).", "searches for saddles and their ends with a learned potential, and not DFT, 3 runs (162 atoms): 34 to 249 s each on one shared H100.", "turning groups about their bonds, with no energies: 2 s on 4 vCPUs (AMD EPYC).", "r²SCAN+rVV10 search for saddles and their ends in our DFT code, with the learned potential PET-MAD choosing the steps (162 atoms): 963 s on 16 vCPUs (AMD EPYC).", "rev-vdW-DF2 single point in our DFT code, with a search for lower electronic states, 2 runs (157 to 162 atoms): 35 to 107 s each on 16 vCPUs (AMD EPYC, Intel Xeon).", "RPBE single point in our DFT code, with a search for lower electronic states, 2 runs (157 to 162 atoms): 42 to 71 s each on 16 vCPUs (Intel Xeon).", "HSE06-D3(BJ) single point in our DFT code, with a search for lower electronic states (157 atoms): 16 s on one H100.", "ωB97M-V single point in our DFT code, with a search for lower electronic states (157 atoms): 23 s on one H100.", "rev-vdW-DF2 single point of a molecule in our DFT code, with a search for lower electronic states (5 atoms): 11 s on 8 vCPUs (AMD EPYC).", "RPBE single point of a molecule in our DFT code, with a search for lower electronic states (5 atoms): 12 s on 8 vCPUs (Intel Xeon).", "HSE06-D3(BJ) single point of a molecule in our DFT code, with a search for lower electronic states (5 atoms): 11 s on 8 vCPUs (AMD EPYC).", "ωB97M-V single point of a molecule in our DFT code, with a search for lower electronic states (5 atoms): 63 s on 8 vCPUs (Intel Xeon).", "HSE06-D3(BJ) single point in our DFT code, with a search for lower electronic states (162 atoms): 13 s on one H200.", "ωB97M-V single point in our DFT code, with a search for lower electronic states (162 atoms): 27 s on one H200.", "rev-vdW-DF2 single points on 3 structures in our DFT code, with a search for lower electronic states (162 atoms): 96 s on 16 vCPUs (AMD EPYC).", "RPBE single points on 3 structures in our DFT code, with a search for lower electronic states (162 atoms): 70 s on 16 vCPUs (AMD EPYC).", "HSE06-D3(BJ) single points on 3 structures in our DFT code, with a search for lower electronic states (162 atoms): 42 s on one H200.", "ωB97M-V single points on 3 structures in our DFT code, with a search for lower electronic states (162 atoms): 67 s on one H200.", "r²SCAN+rVV10 force constants by finite differences in our DFT code, 4 runs (157 to 162 atoms): 450 to 1,980 s each on 16 vCPUs (AMD EPYC, Intel Xeon).", "r²SCAN+rVV10 force constants by finite differences in our DFT code (5 atoms): 107 s on 8 vCPUs (Intel Xeon)."]}